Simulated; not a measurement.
{"formula": "SrCrF5", "space_group": "C2/c", "property": "magnetic ground state among collinear orders", "method": {"name": "r²SCAN+U (U = 1 eV on Cr)", "program": "dft", "known_error": "On oxides and halides with a U in our tests, it told rightly whether a magnet has a net moment or is an antiferromagnet in 158 of 184, missed measured ordered moments by 0.3 μB on average, and gave an order to 10 of 11 that really have none. Its competing phases and elements may have used any of our builds. Put on one zero, their energies agreed within 0.13 meV per atom in nine of ten, but about one magnetic run in fifty ended in another state."}, "notes": ["The moments are spins alone, and a site's is that within a sphere whose radius is about 0.4 of its atom's shortest bond.", "In our tests on five chlorides and bromides, the gap in r²SCAN with a U was up to 1.5 eV too narrow. We have tested no fluoride, whose gap may be several eV too narrow."], "caution": "Some of these results are doubtful; see the notes after them.", "structure": {"cell": {"a": 9.302, "b": 6.72, "c": 7.722, "beta": 114.58}, "sites": [["Sr", "4e", 0, 0.453, 0.25], ["Cr", "4a", 0, 0, 0], ["F", "4e", 0, 0.0628, 0.25], ["F", "8f", 0.0115, 0.282, -0.0281], ["F", "8f", 0.2209, 0.0191, 0.6128]], "relaxed_in": "r²SCAN+U (U = 1 eV on Cr)", "starting_structure": "a calculated one from the Open Quantum Materials Database"}, "values": {"magnetic_order": "antiferromagnetic", "kind_of_order_is_decided_in_this_method": true, "net_moment_μB_per_formula_unit": 0.0, "site_moments_μB": {"Cr": [2.37, -2.37]}, "list_of_orders": [{"order": "the ground state's order (spins opposed in all of the Cr–Cr pairs at 3.86 Å, half at 5.74 Å and none at 6.72 Å)", "energy_meV_per_magnetic_atom": -2.7}, {"order": "spins opposed in all of the Cr–Cr pairs at 3.86 Å, half at 5.74 Å and all at 6.72 Å", "energy_meV_per_magnetic_atom": -2.7}, {"order": "spins opposed in half of the Cr–Cr pairs at 3.86 Å, 3/4 at 5.74 Å and none at 6.72 Å", "energy_meV_per_magnetic_atom": -1.3}, {"order": "spins opposed in half of the Cr–Cr pairs at 3.86 Å, 1/4 at 5.74 Å and none at 6.72 Å", "energy_meV_per_magnetic_atom": -1.3}, {"order": "parallel spins", "energy_meV_per_magnetic_atom": 0}]}, "ground_state": {"method": "r²SCAN+U", "program": "dft", "energy_above_hull_meV_per_atom": 25}, "notes_on_the_results": {"notes": ["By their coarse meshes of k-points, the list's energies can be several meV off.", "The crystal's relaxation moved far from the starting structure.", "The crystal lies 25 meV per atom above another structure of this formula, one built by analogy with a form of BaCrF₅, in space group P2_12_12_1.", "Spins are opposed in all of the Cr–Cr pairs at 3.86 Å. The spins form alternating (001) layers, 3.5 Å apart. The pairs that F bridges at over 140° are Cr–F–Cr at 3.86 Å (155°), all opposed.", "This is the lowest state found from 15 collinear starts. The list's distances and energies, per Cr, are from rougher runs with fewer k-points, on the structure relaxed from parallel spins. With the full k-points, and relaxed only where that promised a gain, this state lies 2.7 meV per Cr below parallel spins. Relaxing this order promised next to no gain, so its structure is the one to which the parallel start relaxed. In rougher runs, whose k-points may differ, another magnetic order lies only 2.7 meV per Cr above the one that is given, and has a gap in r²SCAN+U that is about 0.4 eV narrower. The list leaves out further states, from −1.3 up."]}}